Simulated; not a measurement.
{"formula": "NpSb2O6", "space_group": "C2/m", "property": "refractive index and optical absorption", "method": {"name": "r²SCAN+rVV10 by independent particles, moved to HSE06's gap, without excitons, local fields, phonons or spin–orbit coupling", "program": "dft", "known_error": "We have no test on magnets, and in our tests on 54 other crystals with direct gaps over 1.2 eV, it missed the refractive index measured below the gap by 3% on average."}, "notes": ["Spin–orbit coupling, which is left out, splits a partly filled f shell, and may change the gap and this spectrum markedly.", "The onsets share the error of HSE06's gap. We have no test on such magnets, and in our tests on four magnetic dioxides of actinides HSE06 missed the measured gap by 0.3 eV on average.", "The remaining notes are on the crystal's structure and ground state.", "A partly filled 5f shell has several states in r²SCAN, and a calculation can end in one that is up to 0.1 eV per atom above the lowest, with another gap and another ranking of the magnetic orders.", "The ground state's moments on neptunium are the spins alone, without the orbital moments that spin–orbit coupling brings. The real moments on neptunium, and their order, may be quite different, or they may vanish.", "r²SCAN puts the filled 5f levels of neptunium too high and the empty ones too low, so the real gap may be much wider than r²SCAN's, as it was by 1.5 to 2 eV in our tests of three dioxides.", "With spin–orbit coupling a gap in r²SCAN+rVV10 is usually too narrow, so it needn't be nearer the real one than the gap without.", "r²SCAN+rVV10 can choose the wrong magnetic order, or give one to a crystal that really has none."], "caution": "Some of these results are doubtful; see the notes after them.", "values": {"refractive_index_at_long_wavelengths": 2.26, "electronic_permittivity": 5.1, "refractive_index_at_589_nm": 2.41, "refractive_index_at_589_nm_by_polarisation": {"nearly perpendicular to the ab plane": 2.31, "at 3° from a": 2.39, "along b": 2.53}, "birefringence_at_long_wavelengths": 0.163, "birefringence_at_589_nm": 0.213, "abbe_number": null, "onset_of_direct_absorption_at_1_per_μm_eV": 2.51, "onset_above_band_gap_eV": 0.51, "onset_of_direct_absorption_at_10_per_μm_eV": 2.87, "direct_absorption_at_589_nm_per_μm": 0.014, "efficiency_of_an_ideal_solar_cell_0.5_μm_thick_by_direct_absorption_percent": 11.4}, "structure": {"cell": {"a": 13.648, "b": 3.953, "c": 5.055, "beta": 104.21}, "sites": [["Np", "2a", 0, 0, 0], ["Sb", "4i", 0.3092, 0, 0.2633], ["O", "4i", 0.0815, 0, 0.3368], ["O", "4i", 0.1971, 0, 0.9032], ["O", "4i", 0.4308, 0, 0.123]], "relaxed_in": "r²SCAN+rVV10", "starting_structure": "a guess, made by putting other elements into another crystal's structure, and relaxing or resizing it with learned potentials"}, "ground_state": {"method": "r²SCAN+rVV10", "program": "dft", "energy_above_hull_meV_per_atom": 123, "magnetic_order": "antiferromagnetic", "kind_of_order_is_decided_in_this_method": false}, "notes_on_the_results": {"notes": ["Every transition is moved up by 1.10 eV, which makes the least direct gap 2.01 eV, as in HSE06. That is also its band gap.", "The transition across r²SCAN+rVV10's least direct gap is forbidden or nearly so: its Kane energy 2|p|²/m is under 0.01 eV. No transition at that point up to 3.0 eV higher has a mean Kane energy of 1 eV.", "Direct absorption that is under 1 per μm, but can still matter in a thick piece, begins at the least direct gap of 2.01 eV.", "Some polarisation reaches 1 per μm at 2.36 eV, and at 2.70 eV all of them do, a spread of 0.35 eV. The first polarisation lies at 19° from b and the last at 43° from c, 88° apart. In between, the strongest absorption falls back to 0.76 per μm, at 2.42 eV.", "Up to 9 eV, the mean ε₂, smoothed by 0.1 eV, has peaks of 1.6 at 2.9 eV, 3.2 at 4.8 eV, 5.9 at 7.2 eV and 5.2 at 8.7 eV.", "Light of 589 nm lies above the direct gap, so the index there is the real part of a complex one, which we haven't tested and which can change fast with the wavelength. The mean index rises by 0.2628 from 656 to 486 nm, for an Abbe number of 5.4, which doesn't count, since the crystal absorbs at or near those wavelengths.", "Sunlight (AM1.5G) offers 14.4 mA/cm² above the band gap of 2.01 eV, of which a film 500 nm thick on a mirror, with no reflection at its front, absorbs 7.3. With only the radiative loss of a perfect absorber with that gap, a film's efficiency would be 11.4%. That is as uncertain as the absorption near the edge.", "The shift exceeds the gap that it corrects, so the strength of the absorption near the edge is uncertain. Where that absorption is strong, the index is uncertain too, even at long wavelengths. In a magnet one shift for all transitions is crude, and those within an ion's own shell, which colour many such crystals, are missing. Local fields would lower the index and the absorption most for light polarised perpendicular to its layers. In our tests on four layered semiconductors, that index less the one within the layers was 0.2 to 0.6 too high, so a large birefringence may be half the real one, and a small one many times too small or of the wrong sign. With Np, spin–orbit coupling could lower the edge by anything from almost nothing to about 1.2 eV, and no value from this spectrum is corrected for that. If p, d or f levels of Np and Sb form a band edge, spin–orbit coupling mixes them, which can brighten a weak or forbidden transition, though not one that parity forbids, and can shrink the spread between polarisations. r²SCAN+rVV10 misplaces the f levels of Np, so the transitions from or to them are unreliable.", "The remaining notes are on the crystal's structure and ground state.", "The magnetic order is undecided, since the lowest states are too close to rank with confidence.", "The gap depends on the order: in r²SCAN+rVV10 and on the same k-points, another state, with a net moment of 1.0 μB per formula unit, has a gap that is 0.22 eV narrower."]}, "run_times": {"this_property": ["HSE06 single point with band energies, 2 runs (18 atoms, 36 k-points, bands at 8 k-points, spin-polarised): 5.6 to 9.3 min each on 16 vCPUs.", "PBEsol+U single point, 2 runs (18 atoms, 12 k-points, spin-polarised): 8 s each on 4 vCPUs (AMD EPYC).", "PBEsol+U search for the lowest filling of the orbitals (18 atoms, 12 k-points, spin-polarised, light settings): 51 s on 4 vCPUs (Intel Xeon).", "r²SCAN+rVV10 single point with independent-particle optics, 2 runs (18 atoms, 168 k-points, spin-polarised): 5.2 min (1 k-point for the optics, 48 empty bands) and 27 min (80 empty bands, k·p interpolation between the k-points) on 16 vCPUs (AMD EPYC).", "Together these used 13 vCPU-hours."]}}